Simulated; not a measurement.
{"formula": "Ru2Sb3Te", "space_group": "Pm", "property": "magnetic moments under pressure", "method": {"name": "r²SCAN, from cells of slightly less and more volume with the shape and atoms relaxed, at 0 K", "program": "dft", "known_error": "In our tests of r²SCAN on three strongly magnetic metals, the net moment's fall with pressure was within 12% of the measured one in two of them, but three times too small in YFe₂, and in 29 crystals whose d ln m/d ln V was 1 or more, another meta-GGA found no magnetic order in half, and typically differed by a factor of two in the rest."}, "notes": ["The values leave out spin–orbit coupling.", "The remaining notes are on the crystal's structure and ground state.", "The magnetic orders were compared without spin–orbit coupling, which is strong on Ru, and can change which is lowest.", "r²SCAN can give a metal moments that are too large, or that the real one lacks, and can choose the wrong order."], "caution": "The crystal's structure or ground state is in some doubt; see the notes after the results.", "values": {"log_moment_slope_with_log_volume": 1.3, "hydrostatic_bulk_modulus_GPa": 112}, "structure": {"cell": {"a": 5.854, "b": 3.392, "c": 6.666, "beta": 90.49}, "sites": [["Ru", "1a", 0, 0, 0], ["Ru", "1b", 0.4957, 0.5, 0.4971], ["Sb", "1a", 0.1851, 0, 0.6374], ["Sb", "1a", 0.8096, 0, 0.359], ["Sb", "1b", 0.6944, 0.5, 0.8491], ["Te", "1b", 0.3113, 0.5, 0.134]], "relaxed_in": "r²SCAN", "starting_structure": "a calculated one from the Open Quantum Materials Database"}, "ground_state": {"method": "r²SCAN", "program": "dft", "energy_above_hull_meV_per_atom": 58, "magnetic_order": "antiferromagnetic", "kind_of_order_is_decided_in_this_method": false}, "notes_on_the_results": {"notes": ["With 2% less and more volume (steps of 0.02 in ln V), and the shape and atoms relaxed, in the same magnetic order, the pressure changes by +2.35 and −2.14 GPa, which is a bulk modulus of 112 GPa. Each 1% of volume changes a by 0.20%, b by 0.54% and c by 0.27%, and the angles too.", "The integral of the spin density's size, which is 0.17 μB per atom, changes by −2.57% when squeezed and by +2.61% when stretched, so d ln m/d ln V is 1.30.", "The remaining notes are on the crystal's structure and ground state.", "The magnetic order is undecided, since the lowest states are too close to rank with confidence."]}, "run_times": {"this_property": ["r²SCAN relaxation in a fixed cell, 7 runs (12 atoms, 330 k-points, spin-polarised): from 33 s (1 step) to 2.6 min (5 steps) on 16 vCPUs, summing to 12 min."]}}